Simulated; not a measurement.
{"formula": "V4AuGaC2", "space_group": "P-6m2", "property": "phonon-limited electrical resistivity", "method": {"name": "Harmonic phonons and their coupling to the electrons by linear response in r²SCAN, without spin–orbit coupling, and then the Boltzmann equation, whose result our own script scales to the converged plasma energy", "program": "dft", "known_error": "In our tests it gave 0.35 to 1.6 times the measured resistivities of 37 compounds, and typically 0.85 times."}, "notes": ["The mesh of phonons stands for a supercell 12 Å wide. The electrons' smearing of 0.4 eV, with which the phonons were calculated, can hide a weak charge-density wave. For the sums over the Fermi surface, the phonons and their coupling were interpolated onto a much denser mesh.", "The resistivity that is given without an axis is the inverse of the conductivity's mean over directions, the mean free path is a mean too, and the plasma energy a root mean square.", "The wire is a square one along the best of three directions at right angles, whose walls scatter every electron diffusely. Wires in other directions may differ: in our two tests on cubic metals, they gave up to 7% more in NiAl, and about twice as much in ReO₃.", "Spin–orbit coupling is left out, which may matter with Au.", "In our tests on 20 superconductors, λ in r²SCAN was typically 1.5 times the value inferred from experiment."], "caution": "Some of these results are doubtful; see the notes after them.", "values": {"resistivity_300K_microohm_cm": 25, "resistivity_by_axis_300K_microohm_cm": {"a": 20, "c": 57}, "resistivity_rise_300K_percent_per_K": 0.42, "resistivity_77K_microohm_cm": 2.3, "resistivity_of_8nm_wire_along_best_of_three_axes_300K_microohm_cm": 30, "current_weighted_mean_free_path_300K_nm": 6.7, "drude_lifetime_300K_fs": 18, "electronic_thermal_conductivity_by_wiedemann_franz_300K_W_per_m_K": 29, "plasma_energy_eV": 3.3, "plasma_energy_by_axis_eV": {"a": 3.8, "c": 2.2}, "root_mean_square_fermi_speed_1e6_m_per_s": 0.34, "states_of_both_spins_at_fermi_level_per_eV_per_atom": 0.45, "electron_phonon_coupling_lambda": 0.26, "transport_electron_phonon_coupling": 0.27, "phonon_energy_below_which_half_of_the_transport_coupling_lies_meV": 31, "phonon_energy_below_which_half_of_the_resistivity_at_77K_lies_meV": 16}, "structure": {"cell": {"a": 2.928, "c": 13.006}, "sites": [["V", "2g", 0, 0, 0.3385], ["V", "2h", "1/3", "2/3", 0.1724], ["Au", "1a", 0, 0, 0], ["Ga", "1d", "1/3", "2/3", 0.5], ["C", "2i", "2/3", "1/3", 0.2542]], "relaxed_in": "r²SCAN", "starting_structure": "a calculated one from the Open Quantum Materials Database"}, "ground_state": {"method": "r²SCAN", "program": "dft", "energy_above_hull_meV_per_atom": 1, "magnetic_order": "none"}, "notes_on_the_results": {"notes": ["In μΩ cm, the resistivity is 1207 times the transport coupling, λ_tr, over the square of the plasma energy in eV, times 0.85 for how fully 300 K excites the phonons, and times 0.99 for the rest: the current favours the states that scatter least, and the bands change within kT of the Fermi level. The rise with temperature and the value at 77 K are by Ziman's formula, which at 77 K lay 10 to 80% above the full Boltzmann equation in our tests.", "The mean free path isn't scaled to the converged plasma energy, and its convergence with the mesh for the Fermi surface wasn't checked. With an eighth of the points on the mesh for the Fermi surface, the resistivity comes out within 1%, and the wire's differs by under 1%. The full mesh's density of states is within 3% of the converged one. The phonons' own mesh wasn't refined. At q = (0, 0, 0.5) and q = (0.5, 0, 0.5) in the reciprocal axes of the cell that is given, where a distortion would double the primitive cell, the phonons are merely interpolated, so an instability there could be missed."]}, "run_times": {"this_property": ["r²SCAN single point, 2 runs (8 atoms): 7 s (128 k-points) and 24 s (1,156 k-points) on 4 vCPUs (Intel Xeon).", "r²SCAN relaxation (8 atoms, 507 k-points, 3 steps): 22 s on 4 vCPUs (Intel Xeon).", "r²SCAN DFPT electron–phonon coupling with its ground state, Boltzmann resistivity and Eliashberg equations (8 atoms, 432 k-points, 16-point q-mesh, 8,192-point fine k- and q-mesh): 11 min on 60 vCPUs (Intel Xeon).", "Together these used 11 vCPU-hours."]}}